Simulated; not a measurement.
{"formula": "WNiP2", "space_group": "P6_3/mmc", "property": "pair of antisites", "of": {"defect": "Ni and W on each other's sites", "charge": 0}, "method": {"name": "r²SCAN supercell, relaxed in a fixed cell", "program": "dft", "known_error": "It wasn't checked against measurement; in our tests larger cells changed it by up to 0.52 eV, and may change it by more where the two atoms aren't neighbours or leave their sites."}, "notes": ["Two nearby atoms of unlike elements, from among Ni and W, were exchanged in a supercell of 72 atoms that repeats every 10.0 Å, and all atoms were relaxed in the fixed cell.", "The values leave out spin–orbit coupling."], "caution": "The crystal's structure or ground state is in some doubt; see the notes after the results.", "structure": {"cell": {"a": 3.331, "c": 11.174}, "sites": [["W", "2b", 0, 0, 0.25], ["Ni", "2a", 0, 0, 0], ["P", "4f", "1/3", "2/3", 0.1127]], "relaxed_in": "r²SCAN", "starting_structure": "a calculated one from the Materials Project"}, "values": {"energy_to_exchange_two_nearby_atoms_eV": 3.57}, "ground_state": {"method": "r²SCAN", "program": "dft", "energy_above_hull_meV_per_atom": 0, "magnetic_order": "none"}, "notes_on_the_results": {"notes": ["The pair is Ni–W (2.79 Å), whose exchange takes 3.57 eV.", "The mean distance to the atoms that were nearest to each site goes from 2.30 to 2.40 Å with W on Ni's site (6 P) and from 2.46 to 2.34 Å with Ni on W's site (6 P).", "A learned potential (PET-OMat) gave DFT its first guess, and found no other low minimum by pushing the atoms around this pair, leaving aside any in which it goes back.", "The remaining notes are on the crystal's structure and ground state.", "Learned potentials relaxed some other structures of this formula and put them higher, and DFT didn't calculate them, so one may still be lower."]}, "run_times": {"this_property": ["The learned potential PET-OMat, relaxations of a supercell with an antisite pair (72 atoms, 1 defect position): 22 s on 16 vCPUs (Intel Xeon).", "r²SCAN relaxation in a fixed cell, 2 runs (72 atoms, 3×3×3 k-mesh): 44 s (4 steps) and 63 s (5 steps) on 16 vCPUs (Intel Xeon).", "r²SCAN single point, 3 runs (72 atoms): from 1.9 min (3×3×3 k-mesh, spin-polarised) to 2.7 min (6×6×6 k-mesh) on 16 vCPUs (Intel Xeon), summing to 6.6 min.", "r²SCAN single point, 2 runs (8 atoms): 7 s (243 k-points) and 24 s (1,944 k-points) on 4 vCPUs (Intel Xeon).", "Together these used 2.4 vCPU-hours.", "Its runs, timed or not, include those on the perfect crystal."]}}